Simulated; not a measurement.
{"formula": "Mg2SnGeP4", "space_group": "I-4", "property": "doping limits", "method": {"name": "r²SCAN supercells of the charged native defects, at one k-point, corrected for their size, and set against HSE06's band edges", "program": "VASP 6.6.1, with our DFT code for the band edges and the permittivity, and pydefect 0.10.1 for the correction", "known_error": "Where two crystals' limits differed by 0.75 eV or more, the one with the lower value had reached the higher measured carrier density in 26 of 26 p-type pairs, mostly against three oxides, and 36 of 47 n-type ones, and in wide gaps the limits can be too hopeful by 0.7 eV or more."}, "notes": ["The limits are from vacancies of Mg, Sn, Ge and P; interstitial Mg, Sn, Ge and P; the antisites P on Mg, P on Ge, P on Sn, Mg on P, Ge on Mg, Sn on Mg, Mg on Ge, Mg on Sn, Ge on P, Ge on Sn, Sn on P and Sn on Ge. Net charges are in brackets, with any spin. With its electrons paired, each is taken at its usual charges, or, if it has none, at growing charges of both signs, up to one that is too great for it, and beyond 4 only as far as its ions' full charges lead. Unpaired electrons are tried where one of those states has a level for them. A listed state needn't be the defect's stable one anywhere in the gap, and at a high charge may include carriers that the host traps beside it. The supercell has 48 atoms, and its images lie 10.8 Å apart. There, at one mean-value k-point, away from Γ, VASP relaxed 91 defect structures with PBEsol, and then, with r²SCAN, each defect's best at each charge that it held. A relaxation stops, often at its first step in the second functional, once it is predicted to gain under 4 meV more in the first or 8 meV in the second, and that gain is counted. One that runs out of steps may have up to 50 meV left. The size correction (after Kumagai and Oba) uses a static permittivity of 10.5 to 11.1 by axis.", "A limit is the Fermi level at which the first of these native defects costs nothing, and says nothing of whether a dopant dissolves or is shallow.", "The remaining notes are on the crystal's structure and ground state.", "The gap in r²SCAN is typically 20 to 30% too narrow, by our tests."], "values": {"host_band_gap_eV": 2.27, "p_type_limit_above_valence_band_eV": 0.64, "n_type_limit_below_conduction_band_eV": 0.38, "growth_for_these_limits": "the only one that competing phases leave"}, "structure": {"cell": {"a": 5.827, "c": 11.085}, "sites": [["Mg", "2a", 0, 0, 0], ["Mg", "2c", 0, 0.5, 0.25], ["Sn", "2b", 0, 0, 0.5], ["Ge", "2d", 0, 0.5, 0.75], ["P", "8g", 0.2329, 0.2652, 0.6309]], "relaxed_in": "r²SCAN", "starting_structure": "a calculated one from the Open Quantum Materials Database"}, "ground_state": {"method": "r²SCAN", "program": "our DFT code", "energy_above_hull_meV_per_atom": 7, "magnetic_order": "none"}, "notes_on_the_results": {"notes": ["Aligned by the mean electrostatic potential, HSE06's valence-band top lies 0.28 eV below r²SCAN's, and its conduction-band bottom 0.11 eV above r²SCAN's, whose gap is 1.89 eV with the supercell's settings. These values leave out spin–orbit coupling, which hardly changes the ground state's gap. The chemical potentials are bounded by the crystal's competing phases, calculated in our DFT code with r²SCAN at 0 K. Any lower form of its own formula is ignored. These energies put the crystal 7 meV per atom above its competing phases of other formulas, which is within the functional's error, so it is taken as level with them, which narrows the chemical potentials' range or fixes them.", "p-type limit: 0.64 eV, counted from the valence-band top into the gap. With the Fermi level there, Sn on Mg (2+) costs nothing. This is with chemical potentials, counted from the elements at 0 K, of −1.25 eV for Mg, −0.04 eV for Sn, 0.00 eV for Ge and −0.19 eV for P, in equilibrium with elemental Ge, solid Mg₃P₂ from the Materials Project, solid MgP₄ from the Materials Project and solid MgSnP₂ from the Materials Project.", "In that growth, with the Fermi level at the valence-band top, the formation energies, in the order in which the donors would pin it, are −1.28 eV for Sn on Mg (2+), −1.03 eV for Ge on Mg (2+), −0.32 eV for interstitial Mg (2+), −0.12 eV for P on Ge (+), 0.11 eV for P on Sn (+), 0.32 eV for P on Mg (3+), 0.19 eV for Sn on Mg (+, spin 1/2), 0.23 eV for Ge on Mg (+, spin 1/2), 0.71 eV for P on Mg (2+, spin 1/2), 1.21 eV for the P vacancy (3+), 1.37 eV for interstitial Ge (3+, spin 1/2), 1.40 eV for Mg on P (3+), 0.97 eV for interstitial Ge (2+), 1.95 eV for interstitial Sn (4+), 2.00 eV for interstitial Ge (4+), 2.16 eV for Mg on P (4+, spin 1/2), 1.67 eV for interstitial P (3+), 1.73 eV for interstitial Sn (3+, spin 1/2), 1.16 eV for the P vacancy (2+, spin 1/2), 3.10 eV for Mg on P (5+), 1.51 eV for Mg on P (2+, spin 1/2), 1.66 eV for interstitial Sn (2+), 1.79 eV for interstitial P (2+, spin 1/2), 1.15 eV for the P vacancy (+), 1.20 eV for P on Mg (+), 1.46 eV for interstitial Mg (+, spin 1/2), 1.62 eV for interstitial P (+), 1.92 eV for Mg on P (+), 2.17 eV for interstitial Ge (+, spin 1/2) and 2.90 eV for interstitial Sn (+, spin 1/2). Where a defect costs more at a greater charge, by these energies it never takes that charge with the Fermi level in the gap. Sn on Mg (2+) has 4 P at 2.56 Å, where Mg had 4 P at 2.53 Å.", "n-type limit: 0.38 eV, counted from the conduction-band bottom into the gap. With the Fermi level there, Mg on Sn (2−) costs nothing. This is in the same growth.", "In that growth, with the Fermi level at the conduction-band bottom, the formation energies, in the order in which the acceptors would pin it, are −0.76 eV for Mg on Sn (2−), −0.70 eV for Mg on Ge (2−), 0.19 eV for the Mg vacancy (2−), 0.33 eV for Ge on P (−), 0.35 eV for Ge on Sn (−, spin 1/2), 0.81 eV for Ge on Sn (2−), 1.90 eV for the Sn vacancy (4−), 1.90 eV for the Ge vacancy (4−), 1.77 eV for the P vacancy (3−), 1.18 eV for the P vacancy (2−, spin 1/2), 1.99 eV for the Ge vacancy (3−, spin 1/2), 2.00 eV for the Sn vacancy (3−, spin 1/2), 1.63 eV for interstitial P (2−, spin 1/2), 0.93 eV for Sn on P (−), 0.96 eV for Mg on Sn (−, spin 1/2), 0.97 eV for the P vacancy (−), 1.00 eV for Mg on Ge (−, spin 1/2), 3.18 eV for interstitial P (3−), 3.72 eV for Mg on P (3−), 1.32 eV for interstitial P (−), 1.48 eV for the Mg vacancy (−, spin 1/2), 3.41 eV for Mg on P (2−, spin 1/2) and 3.35 eV for Mg on P (−). Where a defect costs more at a greater charge, by these energies it never takes that charge with the Fermi level in the gap. For a lower form of Mg on P (3−) there is only a rough estimate from PBEsol, by which it would pin the Fermi level later. Mg on Sn (2−) has 4 P at 2.50 Å, where Sn had 4 P at 2.52 Å.", "Sn on Ge (2−) and Sn on Ge (−) are left out, since each doesn't hold that charge here, and gives electrons to the conduction band or to distant atoms. Whether a defect holds a charge was tested only in PBEsol or r²SCAN, so a state that is left out might be held with the Fermi level between r²SCAN's band edge and HSE06's. A hole or an electron in a wide orbital that is made of a band's own states is taken to move with that band's edge from r²SCAN to HSE06. The formation energies above include that change, which is 0.11 eV for interstitial Mg (+, spin 1/2), 0.55 eV for interstitial Ge (4+), 0.28 eV for interstitial Ge (3+, spin 1/2), 0.21 eV for the P vacancy (3−), 0.11 eV for the P vacancy (2−, spin 1/2), 0.28 eV for Mg on Ge (−, spin 1/2), 0.28 eV for Mg on Sn (−, spin 1/2), 0.21 eV for Ge on Sn (2−) and 0.11 eV for Ge on Sn (−, spin 1/2)."]}, "run_times": {"this_property": ["Our DFT code, r²SCAN single point (8 atoms, 4×4×4 k-mesh): 5 s on 4 vCPUs (Intel Xeon 6975P-C).", "Our DFT code, HSE06 single point with band energies (8 atoms, 4×4×4 k-mesh, bands at 2 k-points): 51 s on 16 vCPUs (AMD EPYC).", "Our DFT code, r²SCAN single point with band energies (8 atoms, 5×5×5 k-mesh, bands at 4 k-points): 8 s on 4 vCPUs (AMD EPYC).", "Our DFT code, r²SCAN DFPT Γ-point phonons, permittivity and Born charges with their ground state (8 atoms, 75 k-points, 7×7×7 k-mesh for the density and further k-points of its own for the field's response): 69 s on 4 vCPUs (AMD EPYC 9R45).", "pydefect, finite-size charge corrections, 145 runs: 1 to 4 s each on 4 vCPUs, summing to 5.4 min.", "Its runs, timed or not, include those on the perfect crystal, and any on an element, but not those behind its hull of competing phases."]}}